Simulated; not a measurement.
{"formula": "Ba2OF2", "space_group": "P4_2/mcm", "property": "band gap under pressure", "method": {"name": "r²SCAN, from cells of slightly less and more volume with the shape and atoms relaxed, at 0 K", "program": "dft", "known_error": "In our tests of r²SCAN on nine mostly stiff crystals without moments, the gap's dE/d ln V was on average 1.0 eV from the measured one and its dE/dP 7 meV per GPa, though a soft crystal's error per GPa can be many times that."}, "notes": ["The remaining notes are on the crystal's structure and ground state.", "The gap in r²SCAN is typically 20 to 30% too narrow, by our tests."], "structure": {"cell": {"a": 6.295, "c": 6.29}, "sites": [["Ba", "4i", 0.2121, 0.2121, 0], ["O", "2b", 0, 0, 0.25], ["F", "4e", 0, 0.5, 0.25]], "relaxed_in": "r²SCAN", "starting_structure": "a calculated one from the Open Quantum Materials Database"}, "values": {"gap_slope_with_pressure_meV_per_GPa": -34.0, "gap_slope_with_log_volume_eV": 1.09, "least_direct_gap_slope_with_log_volume_eV": 1.31, "hydrostatic_bulk_modulus_GPa": 32.1}, "ground_state": {"method": "r²SCAN", "program": "dft", "energy_above_hull_meV_per_atom": 100, "band_gap_eV": 2.74, "magnetic_order": "none"}, "notes_on_the_results": {"notes": ["With 2% less and more volume (steps of 0.02 in ln V), and the shape and atoms relaxed, the pressure changes by +0.67 and −0.61 GPa, which is a bulk modulus of 32.1 GPa. Each 1% of volume changes a by 0.38% and c by 0.25%.", "The r²SCAN gap changes by −20 meV when squeezed and by +23 meV when stretched, so dE/d ln V is 1.09 eV and dE/dP is −34.0 meV per GPa.", "The least direct gap changes by −25 meV when squeezed and by +28 meV when stretched, so its dE/d ln V is 1.31 eV and its dE/dP is −40.9 meV per GPa.", "The remaining notes are on the crystal's structure and ground state.", "The crystal's relaxation began in space group P4_2/nmc with 20 atoms in the primitive cell, and ended within 0.03 Å of the higher symmetry of space group P4_2/mcm.", "Another structure of this formula, one from Alexandria in space group Ibam, lies 25 meV per atom below the crystal."]}, "run_times": {"this_property": ["r²SCAN relaxation in a fixed cell, 4 runs (10 atoms, 150 k-points): from 4 s (1 step) to 13 s (3 steps) on 16 vCPUs, summing to 29 s.", "r²SCAN relaxation in a fixed cell (10 atoms, 150 k-points, 2 steps): 20 s on 4 vCPUs (Intel Xeon).", "r²SCAN single point with band energies, 3 runs (10 atoms, 36 k-points, bands at 53 k-points): 16 to 18 s each on 4 vCPUs (Intel Xeon), summing to 51 s.", "Together these used 12 vCPU-minutes."]}}